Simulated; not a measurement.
{"material": "HfO2, as a (011) film at +3% biaxial strain", "series": ["HfO2, in a cell of 32 formula units, as a film at +3% strain: the film's plane changes", "Fluorite oxides, in a cell of 32 formula units, as a (011) film at +3% strain: the host changes", "HfO2, in a cell of 32 formula units, as a (011) film: the strain changes"], "method": "Plane-wave PAW DFT in our DFT code, with static nuclei, in a neutral periodic cell of 32 formula units, Hf32O64. Structures were searched with the learned potential PET-MAD, which also proposed the steps, and relaxed on r²SCAN+rVV10's forces at the k-point (¼, ¼, ¼). Values in r²SCAN, PBEsol and LDA are each relaxed again in that functional, on its own lattice, and HSE06's are single points on the r²SCAN+rVV10 structures. Energies, gaps and charges are taken on four k-points that include Γ, after a search for lower electronic states, which also tries spin in the main method, and in the others if the gap is narrow. A gap is between the last filled and the first empty level there, a defect's included. The smooth cutoff is centred at 570 eV, or 510 eV in HSE06. The film is a bulk cell with no surfaces, whose plane is held at this strain from the same composition's stress-free polar phase (positive is tensile). It can stretch and shear out of that plane. The polar phase's long axis is a, its polar and spacer layers alternate along b, and its polar axis is c. Space groups are those of the pure oxides. Each phase was tested for a plateau by relaxing its atoms further, towards 0.001 eV/Å, and then its cell if they moved, and any fall of over 0.5 meV per formula unit was kept. Coordinations are Hoppe's effective ones, with their weighted bond lengths. Each rival phase is clamped to the same plane, in the lowest of the orientations that fit it best. The polar phase has the film's named orientation, and is listed again in its own lowest one, which is the fair match for its rivals. Lattices are in the first one's axes. The other methods keep the main one's orientations, which needn't be their lowest, as the functionals differ in how far they favour a denser one. A phase that wasn't found may last in an orientation that fits less well. Two cells' levels are lined up by the mean electrostatic potential at their O atoms. There is no vibrational, surface or interface energy.", "known_errors": ["The checks against measurements give mean differences, for r²SCAN+rVV10 unless another method is named. Our marks were set beforehand. A value's is in brackets, and changes between compositions or stresses have to be within 50% of their size, with 80% going the right way.", "The polar phase's lattice constants, against measured ones of HfO2 with Ce, Y or Zr and of ZrO2: 0.6% off on 16 values (mark 1%). This met our marks.", "The HSE06 gap, against a film of Hf0.5Zr0.5O2: 6% too high on 1 value (mark 10%). This met our marks.", "The tetragonal phase's energy over the monoclinic's at 0 K, against the heats of that change in hot HfO2 and ZrO2: 28% too high on 2 values (mark 30%); the change is 98% off. This missed our marks.", "Whether the dopants with which one lab found a high remanent polarisation (Y, La, Sr, Ba, Nd, Sm and Er) favour polar over monoclinic HfO2, at 6.25%, more than those with a low one (Al, Ga, In, Mg, Co and Ni): 42 of 42 pairs go the right way. This met our marks. The order within either group wasn't tested.", "Which way HfO2's phases move with more Y, Sr, Ba, Mg or Ce, against experiment: 5 of 6 go the right way. This met our marks. The wrong one is Mg's.", "Other dopants weren't checked, nor the effects of vacancies or strain.", "VASP's r²SCAN+rVV10 differs by 6% on 23 energies (of 36 meV per formula unit on average).", "In undoped crystals, on 33 energies (of 47 meV per formula unit on average), the differences from the RPA are 6% for r²SCAN+rVV10, 33% for r²SCAN, 13% for PBEsol, 35% for LDA and 50% for HSE06.", "A doped cell's stress-free phases are searched twice, the second time harder. So a lower form may remain.", "Another quasi-random arrangement of the dopants changed 84 energies between phases by 24% on average, and 28 meV per formula unit at most."], "doubts": ["Some of these results are doubtful; see the notes after them."], "energy_over_the_polar_phase_meV_per_formula_unit": {"monoclinic (P2₁/c)": {"r²SCAN+rVV10": -17.4, "r²SCAN": -12.7, "PBEsol": -23.6, "LDA": -26.8, "HSE06": 4.9, "methods_agree_on_the_sign": "no"}, "antipolar orthorhombic (Pbca)": {"r²SCAN+rVV10": 3.6, "r²SCAN": 12.9, "PBEsol": 4.0, "LDA": -2.3, "HSE06": 12.7, "methods_agree_on_the_sign": "no"}, "tetragonal (P4₂/nmc)": {"r²SCAN+rVV10": 54.7, "r²SCAN": 52.8, "PBEsol": 50.5, "LDA": 53.6, "HSE06": 59.3, "methods_agree_on_the_sign": "yes"}, "non-polar orthorhombic (Pbcn)": {"r²SCAN+rVV10": 44.2, "r²SCAN": 2.4, "PBEsol": 42.9, "LDA": 99.4, "HSE06": -12.2, "methods_agree_on_the_sign": "no"}, "best-oriented polar": {"r²SCAN+rVV10": 0.0, "r²SCAN": 0.0, "PBEsol": 0.0, "LDA": 0.0, "HSE06": 0.0, "methods_agree_on_the_sign": "too close to tell"}}, "lowest_of_these": {"r²SCAN+rVV10": "monoclinic", "r²SCAN": "monoclinic", "PBEsol": "monoclinic", "LDA": "monoclinic", "HSE06": "Pbcn"}, "changes": {"from": "HfO2, as a (011) film at 0% biaxial strain", "the monoclinic (P2₁/c) phase's energy over that of the polar phase in the film's named orientation, in meV per formula unit": {"r²SCAN+rVV10": -82.5, "r²SCAN": -59.3, "PBEsol": -73.9, "LDA": -96.3, "HSE06": -17.2, "methods_agree_on_the_sign": "yes"}, "the antipolar orthorhombic (Pbca) phase's energy over that of the polar phase in the film's named orientation, in meV per formula unit": {"r²SCAN+rVV10": 22.9, "r²SCAN": 28.2, "PBEsol": 20.3, "LDA": 16.0, "HSE06": 26.6, "methods_agree_on_the_sign": "yes"}, "the tetragonal (P4₂/nmc) phase's energy over that of the polar phase in the film's named orientation, in meV per formula unit": {"r²SCAN+rVV10": -30.3, "r²SCAN": -32.2, "PBEsol": -29.1, "LDA": -22.8, "HSE06": -20.2, "methods_agree_on_the_sign": "yes"}, "the best-oriented polar phase's energy over that of the polar phase in the film's named orientation, in meV per formula unit": {"r²SCAN+rVV10": 0.0, "r²SCAN": 0.0, "PBEsol": 0.0, "LDA": 0.0, "HSE06": 0.0, "methods_agree_on_the_sign": "too close to tell"}, "the polar phase's gap, in eV": {"r²SCAN+rVV10": -0.01, "r²SCAN": 0.07, "PBEsol": 0.0, "LDA": -0.06, "HSE06": 0.0, "methods_agree_on_the_sign": "no"}, "the polar phase's last filled and first empty levels, in eV": {"HSE06": [-0.06, -0.06]}}, "phases": {"polar orthorhombic (Pca2₁)": {"search": "PET-MAD relaxed 1 start, of which 1 kept this phase, and r²SCAN+rVV10 refined 1.", "r²SCAN+rVV10": {"a_b_c_A": [5.388, 5.032, 5.077], "angles_deg": [92.9, 90.0, 90.0], "volume_per_cation_site_A3": 34.37, "by_element": {"Hf": {"coordination": 6.5, "bond_A": 2.141, "bader_charge_e": 2.73}, "O": {"coordination": 3.3, "bond_A": 2.142, "bader_charge_e": -1.37}}, "mean_anion_shifts_from_fluorite_A": {"tetragonal_along_a": 0.384, "polar_along_c": 0.249, "antipolar_along_c": 0.27}, "mean_stress_in_the_plane_GPa": 9.9}, "r²SCAN": {"a_b_c_A": [5.404, 5.046, 5.096], "angles_deg": [92.9, 90.0, 90.0]}, "PBEsol": {"a_b_c_A": [5.385, 5.03, 5.073], "angles_deg": [93.0, 90.0, 90.0]}, "LDA": {"a_b_c_A": [5.338, 4.986, 5.024], "angles_deg": [93.1, 90.0, 90.0]}, "gap_eV": {"r²SCAN+rVV10": 4.97, "r²SCAN": 5.05, "PBEsol": 4.38, "LDA": 4.31, "HSE06": 6.14}}, "monoclinic (P2₁/c)": {"search": "PET-MAD relaxed 6 starts, of which 6 kept this phase, and r²SCAN+rVV10 refined 4.", "r²SCAN+rVV10": {"a_b_c_A": [5.388, 5.036, 4.894], "angles_deg": [95.1, 90.0, 90.0], "volume_per_cation_site_A3": 33.07, "by_element": {"Hf": {"coordination": 6.8, "bond_A": 2.13, "bader_charge_e": 2.72}, "O": {"coordination": 3.4, "bond_A": 2.127, "bader_charge_e": -1.36}}, "mean_stress_in_the_plane_GPa": -0.5}, "r²SCAN": {"a_b_c_A": [5.404, 5.057, 4.903], "angles_deg": [95.1, 90.0, 90.0]}, "PBEsol": {"a_b_c_A": [5.385, 5.039, 4.888], "angles_deg": [95.1, 90.0, 90.0]}, "LDA": {"a_b_c_A": [5.338, 4.99, 4.85], "angles_deg": [95.2, 90.0, 90.0]}, "gap_eV": {"r²SCAN+rVV10": 4.67, "r²SCAN": 4.64, "PBEsol": 4.03, "LDA": 4.04, "HSE06": 5.79}, "last_filled_and_first_empty_levels'_shifts_from_the_polar_phase_eV": {"HSE06": [-0.05, -0.4]}}, "antipolar orthorhombic (Pbca)": {"search": "PET-MAD relaxed 2 starts, of which 2 kept this phase, and r²SCAN+rVV10 refined 2.", "r²SCAN+rVV10": {"a_b_c_A": [5.388, 5.001, 5.077], "angles_deg": [93.3, 90.0, 90.0], "volume_per_cation_site_A3": 34.14, "by_element": {"Hf": {"coordination": 6.8, "bond_A": 2.157, "bader_charge_e": 2.73}, "O": {"coordination": 3.4, "bond_A": 2.156, "bader_charge_e": -1.37}}, "mean_stress_in_the_plane_GPa": 13.1}, "r²SCAN": {"a_b_c_A": [5.404, 5.014, 5.091], "angles_deg": [93.3, 90.0, 90.0]}, "PBEsol": {"a_b_c_A": [5.385, 4.999, 5.074], "angles_deg": [93.3, 90.0, 90.0]}, "LDA": {"a_b_c_A": [5.338, 4.958, 5.029], "angles_deg": [93.3, 90.0, 90.0]}, "gap_eV": {"r²SCAN+rVV10": 4.73, "r²SCAN": 4.72, "PBEsol": 4.14, "LDA": 4.14, "HSE06": 5.89}, "last_filled_and_first_empty_levels'_shifts_from_the_polar_phase_eV": {"HSE06": [-0.04, -0.29]}}, "tetragonal (P4₂/nmc)": {"search": "PET-MAD relaxed 1 start, of which 0 kept this phase, and r²SCAN+rVV10 refined 1.", "r²SCAN+rVV10": {"a_b_c_A": [5.388, 5.035, 5.035], "angles_deg": [93.4, 90.0, 90.0], "volume_per_cation_site_A3": 34.08, "by_element": {"Hf": {"coordination": 6.0, "bond_A": 2.118, "bader_charge_e": 2.73}, "O": {"coordination": 3.1, "bond_A": 2.12, "bader_charge_e": -1.36}}, "mean_stress_in_the_plane_GPa": 5.6}, "r²SCAN": {"a_b_c_A": [5.404, 5.048, 5.048], "angles_deg": [93.4, 90.0, 90.0]}, "PBEsol": {"a_b_c_A": [5.385, 5.031, 5.031], "angles_deg": [93.5, 90.0, 90.0]}, "LDA": {"a_b_c_A": [5.338, 4.987, 4.987], "angles_deg": [93.5, 90.0, 90.0]}, "gap_eV": {"r²SCAN+rVV10": 4.66, "r²SCAN": 4.7, "PBEsol": 4.07, "LDA": 4.0, "HSE06": 5.82}, "last_filled_and_first_empty_levels'_shifts_from_the_polar_phase_eV": {"HSE06": [0.01, -0.31]}}, "non-polar orthorhombic (Pbcn)": {"search": "PET-MAD relaxed 2 starts, of which 2 kept this phase, and r²SCAN+rVV10 refined 2.", "r²SCAN+rVV10": {"a_b_c_A": [5.388, 4.795, 5.661], "angles_deg": [88.6, 90.0, 90.0], "volume_per_cation_site_A3": 36.55, "by_element": {"Hf": {"coordination": 5.9, "bond_A": 2.084, "bader_charge_e": 2.74}, "O": {"coordination": 2.9, "bond_A": 2.084, "bader_charge_e": -1.37}}, "mean_stress_in_the_plane_GPa": 0.3}, "r²SCAN": {"a_b_c_A": [5.404, 4.802, 5.682], "angles_deg": [88.6, 90.0, 90.0]}, "PBEsol": {"a_b_c_A": [5.385, 4.798, 5.661], "angles_deg": [88.5, 90.0, 90.0]}, "LDA": {"a_b_c_A": [5.338, 4.767, 5.605], "angles_deg": [88.5, 90.0, 90.0]}, "gap_eV": {"r²SCAN+rVV10": 5.11, "r²SCAN": 5.08, "PBEsol": 4.48, "LDA": 4.51, "HSE06": 6.26}, "last_filled_and_first_empty_levels'_shifts_from_the_polar_phase_eV": {"HSE06": [-0.24, -0.12]}}, "best-oriented polar": {"search": "PET-MAD relaxed 2 starts, of which 2 kept this phase, and r²SCAN+rVV10 refined 2.", "r²SCAN+rVV10": {"a_b_c_A": [5.388, 5.032, 5.077], "angles_deg": [92.9, 90.0, 90.0], "volume_per_cation_site_A3": 34.36, "by_element": {"Hf": {"coordination": 6.5, "bond_A": 2.141, "bader_charge_e": 2.73}, "O": {"coordination": 3.3, "bond_A": 2.142, "bader_charge_e": -1.37}}, "mean_stress_in_the_plane_GPa": 9.9}, "r²SCAN": {"a_b_c_A": [5.404, 5.046, 5.096], "angles_deg": [92.9, 90.0, 90.0]}, "PBEsol": {"a_b_c_A": [5.385, 5.03, 5.073], "angles_deg": [93.0, 90.0, 90.0]}, "LDA": {"a_b_c_A": [5.338, 4.986, 5.024], "angles_deg": [93.1, 90.0, 90.0]}, "gap_eV": {"r²SCAN+rVV10": 4.97, "r²SCAN": 5.05, "PBEsol": 4.38, "LDA": 4.31, "HSE06": 6.14}, "last_filled_and_first_empty_levels'_shifts_from_the_polar_phase_eV": {"HSE06": [0.0, 0.0]}}}, "r²SCAN+rVV10_structure_of_the_polar_phase": {"cell_A": [[10.776, 0.0, 0.0], [0.0, 10.061, -0.24], [0.0, -0.277, 10.149]], "fractional_positions": {"Hf": "0.0184 0.0077 0.9994; 0.0184 0.0077 0.4994; 0.9843 0.2423 0.2506; 0.9843 0.2423 0.7506; 0.0184 0.5077 0.9994; 0.0184 0.5077 0.4994; 0.9843 0.7423 0.2506; 0.9843 0.7423 0.7506; 0.2316 0.0077 0.2495; 0.2316 0.0077 0.7495; 0.2657 0.2423 0.0006; 0.2657 0.2423 0.5006; 0.2316 0.5077 0.2495; 0.2316 0.5077 0.7495; 0.2657 0.7423 0.0006; 0.2657 0.7423 0.5006; 0.5184 0.0077 0.9994; 0.5184 0.0077 0.4994; 0.4843 0.2423 0.2506; 0.4843 0.2423 0.7506; 0.5184 0.5077 0.9994; 0.5184 0.5077 0.4994; 0.4843 0.7423 0.2506; 0.4843 0.7423 0.7506; 0.7316 0.0077 0.2495; 0.7316 0.0077 0.7494; 0.7657 0.2423 0.0006; 0.7657 0.2423 0.5006; 0.7316 0.5077 0.2494; 0.7316 0.5077 0.7494; 0.7657 0.7423 0.0006; 0.7657 0.7423 0.5006", "O": "0.1404 0.1404 0.1243; 0.1097 0.1404 0.3743; 0.1404 0.1404 0.6243; 0.1097 0.1404 0.8743; 0.0674 0.4052 0.1745; 0.1826 0.4052 0.4246; 0.0674 0.4052 0.6745; 0.1826 0.4051 0.9246; 0.1404 0.6404 0.1243; 0.1097 0.6404 0.3743; 0.1404 0.6404 0.6243; 0.1097 0.6404 0.8743; 0.0674 0.9052 0.1745; 0.1826 0.9051 0.4246; 0.0674 0.9052 0.6745; 0.1826 0.9052 0.9246; 0.3894 0.1076 0.1215; 0.3606 0.1075 0.3715; 0.3894 0.1076 0.6215; 0.3606 0.1075 0.8715; 0.3196 0.3424 0.1776; 0.4304 0.3424 0.4275; 0.3196 0.3424 0.6776; 0.4304 0.3424 0.9275; 0.3894 0.6076 0.1215; 0.3606 0.6075 0.3715; 0.3894 0.6076 0.6215; 0.3606 0.6075 0.8715; 0.3196 0.8424 0.1776; 0.4304 0.8424 0.4275; 0.3196 0.8424 0.6776; 0.4304 0.8424 0.9275; 0.6404 0.1404 0.1243; 0.6097 0.1404 0.3743; 0.6404 0.1404 0.6243; 0.6097 0.1404 0.8743; 0.5674 0.4052 0.1745; 0.6826 0.4051 0.4246; 0.5674 0.4052 0.6745; 0.6826 0.4051 0.9246; 0.6404 0.6404 0.1243; 0.6097 0.6404 0.3743; 0.6404 0.6404 0.6243; 0.6097 0.6404 0.8743; 0.5674 0.9052 0.1745; 0.6826 0.9052 0.4246; 0.5674 0.9052 0.6745; 0.6826 0.9051 0.9246; 0.8894 0.1076 0.1215; 0.8606 0.1075 0.3715; 0.8894 0.1076 0.6215; 0.8606 0.1075 0.8715; 0.8196 0.3424 0.1776; 0.9304 0.3424 0.4275; 0.8196 0.3424 0.6776; 0.9304 0.3424 0.9275; 0.8894 0.6076 0.1215; 0.8606 0.6075 0.3715; 0.8894 0.6076 0.6215; 0.8606 0.6075 0.8715; 0.8196 0.8424 0.1776; 0.9304 0.8424 0.4275; 0.8196 0.8424 0.6776; 0.9304 0.8424 0.9275"}}, "notes_on_the_results": {"doubts": ["The cell that is listed as tetragonal is so only on average. It has distorted with the cell's own period, and only 0% of the Hf and Zr that could have eight bonds keep them. An undistorted tetragonal phase would lie higher."]}, "run_times": ["one phase's search with PET-MAD, and its r²SCAN+rVV10 relaxations in our DFT code, 5 runs (96 atoms): 79 to 106 s each on 4 vCPUs (AMD EPYC).", "tighter r²SCAN+rVV10 relaxations of the phases in our DFT code, 7 runs (96 atoms): 50 to 268 s each on 8 vCPUs (AMD EPYC, Intel Xeon).", "one phase's r²SCAN+rVV10 relaxations in our DFT code as a clamped film, with starts and steps from PET-MAD, 6 runs (96 atoms): 105 to 2,796 s each on 8 vCPUs (AMD EPYC, Intel Xeon).", "r²SCAN+rVV10 single points in our DFT code, with a search for lower electronic states and Bader charges (96 atoms): 2,235 s on 8 vCPUs (AMD EPYC).", "the phases, bands and saddle relaxed again in r²SCAN, in our DFT code, with steps from PET-MAD (96 atoms): 2,454 s on 8 vCPUs (AMD EPYC).", "tighter r²SCAN relaxations of the phases in our DFT code (96 atoms): 389 s on 8 vCPUs (AMD EPYC).", "r²SCAN single points in our DFT code, with a search for lower electronic states (96 atoms): 1,076 s on 8 vCPUs (AMD EPYC).", "the phases, bands and saddle relaxed again in PBEsol, in our DFT code, with steps from PET-MAD (96 atoms): 1,930 s on 8 vCPUs (AMD EPYC).", "tighter PBEsol relaxations of the phases in our DFT code (96 atoms): 281 s on 8 vCPUs (Intel Xeon).", "PBEsol single points in our DFT code, with a search for lower electronic states (96 atoms): 268 s on 8 vCPUs (AMD EPYC).", "the phases, bands and saddle relaxed again in LDA, in our DFT code, with steps from PET-MAD (96 atoms): 3,203 s on 8 vCPUs (AMD EPYC).", "tighter LDA relaxations of the phases in our DFT code (96 atoms): 239 s on 8 vCPUs (Intel Xeon).", "LDA single points in our DFT code, with a search for lower electronic states (96 atoms): 226 s on 8 vCPUs (AMD EPYC).", "HSE06 single points in our DFT code, with a search for lower electronic states (96 atoms): 9,187 s on 16 vCPUs (Intel Xeon).", "HSE06 single points in our DFT code, with a search for lower electronic states (96 atoms): 78 s on one H100."]}